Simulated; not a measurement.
{"formula": "YAgSnSe3", "space_group": "Cmcm", "property": "dielectric response", "method": {"name": "r²SCAN perturbation theory, at 0 K", "program": "dft", "known_error": "In our tests against measurements, in r²SCAN, electronic permittivities over 5, in transition metals' compounds, were typically 16% too high (12 crystals)."}, "notes": ["In our tests on crystals that have gaps under 1.5 eV and no Pb or Bi, the electronic permittivity was up to 40% off.", "The indices and the reflectance, at normal incidence, hold well below the gap and above the vibrations, and the polarisability is by Clausius and Mossotti's relation. A single permittivity is a mean over directions, and the single index and the reflectance follow from the mean electronic permittivity. The principal indices are listed lowest first, and the birefringence is their spread.", "Tensors have x along a and y in the plane of a and b, and a Born tensor is that of the atom at its site's listed position, with a row for each direction of the field. An element's sites are numbered in the structure's order.", "The listed frequencies are harmonic, at Γ and transverse, with each degenerate set given once, and a negative one is imaginary. Stability away from Γ wasn't calculated.", "The values leave out spin–orbit coupling.", "The remaining notes are on the crystal's structure and ground state.", "r²SCAN puts Cu's and Ag's filled d levels too high, so such a compound's gap is typically 0.6 to 1.1 eV too narrow, and can close."], "structure": {"cell": {"a": 4.114, "b": 13.544, "c": 10.736}, "sites": [["Ag", "4c", 0, 0.4705, 0.25], ["Y", "4a", 0, 0, 0], ["Sn", "4c", 0, 0.7569, 0.25], ["Se", "4c", 0, 0.0962, 0.25], ["Se", "8f", 0, 0.3569, 0.0562]], "relaxed_in": "r²SCAN", "starting_structure": "a calculated one from the Open Quantum Materials Database"}, "values": {"static_permittivity": null, "electronic_permittivity": 11.3, "ionic_permittivity": null, "refractive_index": 3.36, "principal_refractive_indices": [3.176, 3.381, 3.525], "birefringence": 0.348, "reflectance_below_the_gap": 0.293, "electronic_polarisability_Å3_per_formula_unit": 27.7, "static_permittivity_tensor": null, "electronic_permittivity_tensor": [[12.4, 0, 0], [0, 11.4, 0], [0, 0, 10.1]], "born_charges_e": [{"site": "Ag", "mean": 0.83, "tensor": [[0.85, 0, 0], [0, 1.21, 0], [0, 0, 0.44]]}, {"site": "Y", "mean": 4.14, "tensor": [[4.38, 0, 0], [0, 3.84, 0.86], [0, -0.85, 4.2]]}, {"site": "Sn", "mean": 4.91, "tensor": [[6.02, 0, 0], [0, 4.78, 0], [0, 0, 3.95]]}, {"site": "Se1", "mean": -3.37, "tensor": [[-3.59, 0, 0], [0, -3.6, 0], [0, 0, -2.91]]}, {"site": "Se2", "mean": -3.26, "tensor": [[-3.83, 0, 0], [0, -3.11, 0.48], [0, 1.09, -2.84]]}], "infrared_active_frequencies_cm-1": [-68, -35, 49, 63, 66, 75, 86, 126, 128, 134, 147, 149, 151, 182, 186, 188], "permittivity_that_each_adds": null, "other_optical_frequencies_cm-1": [-57, 40, 41, 52, 58, 70, 80, 105, 113, 115, 126, 135, 146, 149, 160, 181, 185], "highest_polar_longitudinal_frequency_cm-1": 214}, "ground_state": {"method": "r²SCAN", "program": "dft", "energy_above_hull_meV_per_atom": 91, "magnetic_order": "none"}, "notes_on_the_results": {"notes": ["The static permittivity is too unsure to count as a result. A vibration at Γ is imaginary, at 68i cm⁻¹, so in r²SCAN the crystal would distort, unless zero-point motion or heat holds it. The ions' response holds only at a minimum. Moving the atoms along the vibration at 68i cm⁻¹ would lower the space group to Ama2. From the electrons and the real vibrations alone, the static permittivity would be 23.0 along a, 50.4 along b and 28.1 along c, with a mean of 33.8. That leaves out a polar vibration that came out imaginary or at zero, so a real crystal's value may be far higher for a field along that vibration's dipole.", "The lowest optical vibration's kinetic energy is 67% Sn and 27% Se, and the highest one's 58% Y and 32% Se.", "By site, the lowest vibration's kinetic energy is 67% Sn and 25% Se2.", "The structure's symmetry forbids piezoelectricity."]}, "run_times": {"this_property": ["r²SCAN DFPT Γ-point phonons, permittivity and Born charges with their ground state (12 atoms, 81 k-points, 300-point k-mesh for the density and further k-points of its own for the field's response): 3.2 min on 16 vCPUs (Intel Xeon)."]}}